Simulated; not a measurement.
{"formula": "RbLiAc2O4", "space_group": "Cmcm", "property": "effective masses", "method": {"name": "r²SCAN without spin–orbit coupling or phonons, as the bare bands' conductivity masses, averaged over each edge's carriers at 300 K", "program": "The DFT code and BoltzTraP2 26.3.1", "known_error": "In our tests against HSE06 with spin–orbit coupling, r²SCAN's mean masses were 8% off for the electrons of 12 semiconductors and 13% off for the holes of nine, which were mostly too light."}, "notes": ["A carrier's mass is the harmonic mean over directions.", "The distance to the next band is the least at one k-point, among the states within 0.1 eV of the edge.", "Spin–orbit coupling on its heavy atoms can change the masses markedly.", "Coordinates of k are in the reciprocal axes of the conventional cell.", "The remaining notes are on the crystal's structure and ground state.", "The gap in r²SCAN is typically 20 to 30% too narrow, by our tests.", "With spin–orbit coupling a gap in r²SCAN is usually too narrow, so it needn't be nearer the real one than the gap without."], "structure": {"cell": {"a": 3.835, "b": 12.821, "c": 12.322}, "sites": [["Rb", "4c", 0, 0.0993, 0.25], ["Li", "4c", 0, 0.8134, 0.25], ["Ac", "8f", 0, 0.3684, 0.0572], ["O", "4a", 0, 0, 0], ["O", "4c", 0, 0.3978, 0.25], ["O", "8f", 0, 0.2482, 0.6056]], "relaxed_in": "r²SCAN", "starting_structure": "a calculated one from the Alexandria database"}, "values": {"electron_mass_mₑ": 0.47, "electron_masses_by_direction_mₑ": {"along a": 0.39, "along c": 0.46, "along b": 0.58}, "electron_density_of_states_mass_mₑ": 0.46, "effective_density_of_conduction_states_at_300_K_per_cm3": 7.8e+18, "conduction_bottom_at": "Γ", "distance_to_the_next_conduction_band_eV": 0.37, "hole_mass_mₑ": 3.0, "hole_masses_by_direction_mₑ": {"along a": 1.8, "along b": 4.0, "along c": 5.1}, "hole_density_of_states_mass_mₑ": 6.2, "effective_density_of_valence_states_at_300_K_per_cm3": 3.9e+20, "valence_top_at": "zone-boundary point k = (0.5, 0.5, 0)", "distance_to_the_next_valence_band_eV": 0.0}, "ground_state": {"method": "r²SCAN", "program": "dft", "energy_above_hull_meV_per_atom": 30, "magnetic_order": "none"}, "run_times": {"this_property": ["r²SCAN single point with band energies, 5 runs (16 atoms, 40 k-points): from 14 s (bands at 50 k-points) to 53 s (bands at 320 k-points) on 16 vCPUs (Intel Xeon), summing to 3.3 min.", "r²SCAN single point with band energies (16 atoms, 40 k-points, bands at 31 k-points): 38 s on 4 vCPUs (Intel Xeon).", "BoltzTraP2, band interpolation and Boltzmann transport (16 atoms, 8 bands, 562 irreducible k-points): 17 s on 4 vCPUs (AMD EPYC).", "Together these used 56 vCPU-minutes."]}}